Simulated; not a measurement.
{"material": "amorphous Ge₀.₆Al₀.₄O₁.₁N₀.₄₇ on Si", "family": "amorphous insulators on silicon, germanium and other cubic channels", "design": {"channel": "Si", "host": "Ge", "guest": "Al", "share": 0.4, "nitrogen": 0.3}, "what": "one periodic stack of amorphous Ge₀.₆Al₀.₄O₁.₁N₀.₄₇ and Si(001), with two interfaces", "formula": "Al22Ge33N30O70Si88", "method": "A stack is periodic, with two abrupt interfaces on Si(001), and has no native oxide, interlayer, hydrogen or fixed charge. The insulator has just enough extra anions to take the electrons of the faces' cut bonds. The insulator was melted and quenched between the faces by the learned potential PET-MAD, with every mass set to 25 u, under restraints that keep the channel whole, its back bonds free of anions, the anions apart and the film unpolarised. Then r²SCAN relaxed it for up to about eight steps at one k-point, with the channel's inner planes held, and lined up the two sides by the potentials at their atoms. The insulator's edges are medians over 6 cells of the glass alone, which PET-MAD quenched and r²SCAN relaxed. They are from PBE0 with 1/ε∞ of exact exchange, in one snapshot of PET-MAD's zero-point and 300 K vibrations. The channel's edges are HSE06's at r²SCAN's lattice, with the valence edge raised as spin–orbit coupling raises r²SCAN's. The code is our DFT code, but for the channel's lattice and spin–orbit shift and the glass's ε∞, which are VASP's.", "check_against_measurements": {"summary": "This method failed its check, against internal photoemission from one group on 12 channels and photoemission from seven groups on silicon. Between channels, a change in the insulator's conduction edge over the channel's valence edge was 0.68 eV off (root mean square), where 0.5 was allowed and predicting no change gives 0.70. A change of insulator was 0.69 eV off for electrons, against 0.64, and 0.87 for holes, against 0.92. Without silica, both were about twice as far off as predicting no change. Against internal photoemission, the conduction edges of insulators other than silica lay 0.5 eV too low on silicon, on average, and 0.5 eV too high on germanium. Barriers for holes were 0.7 eV too high on average, and Al₂O₃'s and HfO₂'s on silicon 0.9 to 2.3 eV too high. Nine of the alloy channels weren't compared, SiGe among them. The channel's gap, which the barrier for electrons subtracts, is unchecked, as are the density, the permittivity and the bonds.", "properties": {}}, "caveats": ["The potential feels no long-range field, and it sets where the ions near the interface end up, and so the interface's dipole. Melting eight pairs again in r²SCAN moved their mean barriers by up to 0.7 eV, and the standard errors leave that out.", "A stack has a gap if r²SCAN gives it over 0.3 eV at its one k-point. The others are averaged in, and the mean is unsound if they are the majority.", "By our own rule, a cell is partly crystallised if its cations' strongest Bragg peak is over half a perfect crystal's. Glassy ones have 0.15 to 0.4 of it, and some lie between.", "The hybrid's gaps of these glasses can miss those of real films by about 2 eV either way. Silica's is 9.9 eV against a measured 8.9 (Afanas'ev and Stesmans, 2000)."], "this_stack": {"electron_barrier_ev": 0.487, "hole_barrier_ev": 3.513, "r2scan_gap_at_one_k_point_ev": 0.453}, "mean_of_all_stacks": {"electron_barrier_ev": null, "hole_barrier_ev": null, "percent_with_a_gap": 40.0}, "partly_crystallised": false, "strongest_bragg_peak_of_the_cations": 0.312, "mean_atom_of_the_channel_faces": {"bonds_to_insulator_anions": 2.062, "bonds_to_insulator_cations": 0.125, "bonds_along_the_face": 0.0, "share_with_under_four_bonds": 0.0}, "largest_force_left_ev_angstrom": 0.092, "quench_ps": 14.4, "structure_from_learned_potential": {"lattice_angstrom": [[10.88, 0.0, 0.0], [0.0, 10.88, 0.0], [0.0, 0.0, 33.29]], "sites_fractional": [["Si", 0.002, 0.0563, 0.4167], ["Si", 0.2244, 0.2462, 0.409], ["Si", 0.9898, 0.5022, 0.4119], ["Si", 0.2792, 0.7842, 0.4107], ["Si", 0.4877, 0.9956, 0.4117], ["Si", 0.78, 0.2914, 0.4108], ["Si", 0.522, 0.5444, 0.406], ["Si", 0.7377, 0.7332, 0.3994], ["Si", 0.1227, 0.3879, 0.3672], ["Si", 0.3727, 0.1323, 0.37], ["Si", 0.1162, 0.8892, 0.3751], ["Si", 0.3749, 0.6418, 0.3656], ["Si", 0.6231, 0.3818, 0.3701], ["Si", 0.8711, 0.1405, 0.3673], ["Si", 0.6224, 0.8855, 0.3663], ["Si", 0.882, 0.6218, 0.3631], ["Si", 0.0035, 0.2558, 0.3266], ["Si", 0.2475, 0.0016, 0.3296], ["Si", 0.0063, 0.7595, 0.3283], ["Si", 0.2547, 0.5058, 0.327], ["Si", 0.5001, 0.2533, 0.3286], ["Si", 0.754, 0.0048, 0.3273], ["Si", 0.5038, 0.7579, 0.3251], ["Si", 0.7499, 0.4973, 0.3262], ["Si", 0.125, 0.125, 0.286], ["Si", 0.375, 0.375, 0.286], ["Si", 0.125, 0.625, 0.286], ["Si", 0.375, 0.875, 0.286], ["Si", 0.625, 0.125, 0.286], ["Si", 0.875, 0.375, 0.286], ["Si", 0.625, 0.625, 0.286], ["Si", 0.875, 0.875, 0.286], ["Si", 0.0, 0.0, 0.2451], ["Si", 0.25, 0.25, 0.2451], ["Si", 0.0, 0.5, 0.2451], ["Si", 0.25, 0.75, 0.2451], ["Si", 0.5, 0.0, 0.2451], ["Si", 0.75, 0.25, 0.2451], ["Si", 0.5, 0.5, 0.2451], ["Si", 0.75, 0.75, 0.2451], ["Si", 0.125, 0.375, 0.2043], ["Si", 0.375, 0.125, 0.2043], ["Si", 0.125, 0.875, 0.2043], ["Si", 0.375, 0.625, 0.2043], ["Si", 0.625, 0.375, 0.2043], ["Si", 0.875, 0.125, 0.2043], ["Si", 0.625, 0.875, 0.2043], ["Si", 0.875, 0.625, 0.2043], ["Si", 0.0, 0.25, 0.1634], ["Si", 0.25, 0.0, 0.1634], ["Si", 0.0, 0.75, 0.1634], ["Si", 0.25, 0.5, 0.1634], ["Si", 0.5, 0.25, 0.1634], ["Si", 0.75, 0.0, 0.1634], ["Si", 0.5, 0.75, 0.1634], ["Si", 0.75, 0.5, 0.1634], ["Si", 0.125, 0.125, 0.1226], ["Si", 0.375, 0.375, 0.1226], ["Si", 0.125, 0.625, 0.1226], ["Si", 0.375, 0.875, 0.1226], ["Si", 0.625, 0.125, 0.1226], ["Si", 0.875, 0.375, 0.1226], ["Si", 0.625, 0.625, 0.1226], ["Si", 0.875, 0.875, 0.1226], ["Si", 0.9989, 0.0019, 0.0794], ["Si", 0.2493, 0.25, 0.0805], ["Si", 0.0007, 0.4946, 0.0817], ["Si", 0.2449, 0.753, 0.083], ["Si", 0.5046, 0.9969, 0.0808], ["Si", 0.7554, 0.2444, 0.0808], ["Si", 0.4993, 0.5014, 0.0818], ["Si", 0.7512, 0.7501, 0.0805], ["Si", 0.1183, 0.3651, 0.0387], ["Si", 0.3979, 0.1438, 0.0439], ["Si", 0.1264, 0.877, 0.0397], ["Si", 0.3642, 0.6234, 0.0437], ["Si", 0.6328, 0.3788, 0.0436], ["Si", 0.8715, 0.1163, 0.035], ["Si", 0.6292, 0.8735, 0.0377], ["Si", 0.8739, 0.6186, 0.0416], ["Si", 0.9803, 0.257, 0.993], ["Si", 0.2582, 0.9406, 0.9868], ["Si", 0.016, 0.7242, 0.0021], ["Si", 0.2214, 0.5169, 0.0019], ["Si", 0.5297, 0.249, 0.0001], ["Si", 0.7206, 0.017, 0.9909], ["Si", 0.4757, 0.7616, 0.005], ["Si", 0.773, 0.4761, 0.9983], ["O", 0.2058, 0.5393, 0.6], ["N", 0.6212, 0.6399, 0.755], ["Ge", 0.1156, 0.6183, 0.635], ["O", 0.0654, 0.2873, 0.8807], ["O", 0.4749, 0.331, 0.9651], ["Ge", 0.9388, 0.199, 0.8981], ["Ge", 0.056, 0.38, 0.7789], ["Al", 0.4228, 0.1947, 0.8698], ["O", 0.8436, 0.9953, 0.7806], ["O", 0.3092, 0.2548, 0.9071], ["O", 0.4808, 0.3293, 0.8445], ["Ge", 0.7027, 0.4165, 0.5782], ["Al", 0.5366, 0.4829, 0.8504], ["Al", 0.9898, 0.1025, 0.6622], ["Al", 0.0156, 0.1357, 0.5674], ["N", 0.9155, 0.0368, 0.4597], ["N", 0.58, 0.758, 0.8976], ["Ge", 0.587, 0.6075, 0.9265], ["O", 0.9044, 0.0938, 0.8608], ["N", 0.2255, 0.9645, 0.507], ["Al", 0.4079, 0.9733, 0.8005], ["O", 0.5187, 0.3994, 0.5821], ["Ge", 0.1998, 0.83, 0.7609], ["O", 0.8355, 0.7724, 0.8876], ["O", 0.2512, 0.9184, 0.721], ["O", 0.9263, 0.2584, 0.6824], ["Ge", 0.4455, 0.8319, 0.5697], ["Al", 0.2992, 0.1537, 0.6713], ["N", 0.4696, 0.7662, 0.7143], ["O", 0.5405, 0.1467, 0.9002], ["Al", 0.4861, 0.5565, 0.5948], ["O", 0.1919, 0.0327, 0.8928], ["O", 0.347, 0.8447, 0.6556], ["N", 0.0426, 0.5486, 0.4552], ["Ge", 0.0046, 0.6581, 0.7776], ["N", 0.4762, 0.8832, 0.5186], ["Ge", 0.608, 0.9622, 0.4985], ["Ge", 0.6354, 0.7416, 0.7126], ["Ge", 0.6961, 0.7191, 0.6176], ["O", 0.6889, 0.9578, 0.8542], ["O", 0.4913, 0.8328, 0.8098], ["Ge", 0.1916, 0.1491, 0.929], ["N", 0.5517, 0.0539, 0.4544], ["Ge", 0.4712, 0.7456, 0.8556], ["O", 0.7093, 0.8836, 0.7102], ["O", 0.4948, 0.3174, 0.497], ["Ge", 0.2195, 0.5579, 0.7299], ["Ge", 0.0581, 0.4452, 0.8713], ["Al", 0.4685, 0.6911, 0.7757], ["O", 0.2023, 0.5104, 0.8764], ["Ge", 0.0155, 0.004, 0.7673], ["O", 0.4516, 0.518, 0.4485], ["Al", 0.5944, 0.2004, 0.4784], ["N", 0.7371, 0.9899, 0.9382], ["Ge", 0.2211, 0.9057, 0.6289], ["N", 0.7892, 0.274, 0.909], ["O", 0.9862, 0.2159, 0.6152], ["O", 0.6783, 0.5171, 0.8768], ["O", 0.1093, 0.6561, 0.817], ["N", 0.3845, 0.8908, 0.4271], ["O", 0.9466, 0.0424, 0.7132], ["O", 0.829, 0.7959, 0.4303], ["Al", 0.2031, 0.6605, 0.8578], ["O", 0.1721, 0.0554, 0.6516], ["O", 0.5764, 0.8219, 0.6057], ["N", 0.0928, 0.7872, 0.6285], ["O", 0.5154, 0.6656, 0.9707], ["O", 0.9043, 0.9866, 0.6387], ["O", 0.6486, 0.5828, 0.5905], ["O", 0.3131, 0.7773, 0.8743], ["Ge", 0.7018, 0.481, 0.6769], ["Al", 0.9405, 0.3572, 0.639], ["O", 0.9913, 0.4305, 0.8232], ["Ge", 0.1093, 0.6736, 0.4778], ["O", 0.0076, 0.8134, 0.4877], ["N", 0.3149, 0.4477, 0.5278], ["O", 0.4808, 0.0002, 0.7527], ["Al", 0.4207, 0.3185, 0.5474], ["O", 0.9456, 0.2669, 0.7643], ["Al", 0.867, 0.8787, 0.4719], ["N", 0.0313, 0.1837, 0.9478], ["O", 0.0934, 0.7498, 0.8897], ["O", 0.0079, 0.5044, 0.6458], ["O", 0.1198, 0.1489, 0.4249], ["O", 0.2219, 0.6316, 0.6805], ["O", 0.1705, 0.1658, 0.5624], ["Ge", 0.8345, 0.276, 0.726], ["N", 0.0676, 0.5192, 0.7466], ["O", 0.6337, 0.6384, 0.4183], ["N", 0.6388, 0.1524, 0.9814], ["N", 0.3394, 0.4437, 0.7217], ["O", 0.6843, 0.1715, 0.8065], ["O", 0.2592, 0.4608, 0.9595], ["O", 0.8808, 0.3728, 0.9855], ["Al", 0.3769, 0.6985, 0.6738], ["N", 0.2519, 0.7339, 0.4588], ["N", 0.0147, 0.9547, 0.5651], ["N", 0.6918, 0.649, 0.6688], ["O", 0.3971, 0.8863, 0.9932], ["Al", 0.4062, 0.9261, 0.7079], ["N", 0.7732, 0.4319, 0.7244], ["O", 0.3408, 0.2942, 0.6476], ["O", 0.5694, 0.3828, 0.6777], ["O", 0.7782, 0.4086, 0.6333], ["Ge", 0.6734, 0.1511, 0.9265], ["O", 0.7395, 0.8742, 0.5027], ["Ge", 0.1065, 0.868, 0.529], ["O", 0.2877, 0.3127, 0.4479], ["O", 0.6432, 0.4302, 0.8025], ["N", 0.7414, 0.2572, 0.4592], ["Al", 0.5401, 0.129, 0.7274], ["O", 0.2093, 0.3262, 0.7881], ["O", 0.6794, 0.1103, 0.5165], ["Ge", 0.8355, 0.1535, 0.4899], ["Ge", 0.3703, 0.4156, 0.4775], ["Al", 0.5744, 0.2794, 0.8036], ["Al", 0.2, 0.874, 0.9007], ["O", 0.4432, 0.0794, 0.6846], ["Al", 0.3725, 0.3961, 0.9314], ["Ge", 0.9547, 0.8701, 0.6076], ["O", 0.8419, 0.755, 0.6009], ["Ge", 0.283, 0.0623, 0.5483], ["Ge", 0.2603, 0.5943, 0.5519], ["N", 0.319, 0.9397, 0.586], ["N", 0.4498, 0.6073, 0.8264], ["Ge", 0.9531, 0.6939, 0.9107], ["Ge", 0.7884, 0.4465, 0.9091], ["O", 0.2901, 0.6786, 0.7588], ["N", 0.4001, 0.6712, 0.569], ["N", 0.036, 0.8058, 0.754], ["O", 0.2433, 0.1946, 0.7186], ["O", 0.9471, 0.7556, 0.9598], ["Ge", 0.7111, 0.8725, 0.8968], ["O", 0.4309, 0.5614, 0.6467], ["N", 0.8976, 0.3843, 0.4082], ["O", 0.2619, 0.9025, 0.8022], ["N", 0.7174, 0.5249, 0.9522], ["O", 0.468, 0.5057, 0.9052], ["Ge", 0.3151, 0.2982, 0.7495], ["O", 0.4101, 0.1607, 0.5489], ["O", 0.8545, 0.6118, 0.7889], ["O", 0.1194, 0.6216, 0.9914], ["O", 0.4057, 0.1024, 0.8291], ["Ge", 0.7287, 0.5275, 0.77], ["Al", 0.7962, 0.0002, 0.7293], ["Ge", 0.4126, 0.4137, 0.6723], ["N", 0.1398, 0.6931, 0.5329], ["Al", 0.78, 0.0602, 0.827], ["O", 0.9172, 0.1999, 0.5316], ["O", 0.2649, 0.0873, 0.9738], ["N", 0.9414, 0.5241, 0.9023], ["Al", 0.3423, 0.8691, 0.4811], ["O", 0.2003, 0.8596, 0.9518], ["O", 0.4767, 0.2544, 0.7577], ["O", 0.7122, 0.1498, 0.7222]]}, "structure_after_r2scan": {"lattice_angstrom": [[10.88, 0.0, 0.0], [0.0, 10.88, 0.0], [0.0, 0.0, 33.29]], "sites_fractional": [["Si", 0.0037, 0.0503, 0.4167], ["Si", 0.2241, 0.2437, 0.4087], ["Si", 0.9878, 0.4993, 0.412], ["Si", 0.2785, 0.7791, 0.411], ["Si", 0.4874, 0.9894, 0.4122], ["Si", 0.7793, 0.2881, 0.4111], ["Si", 0.5215, 0.5411, 0.4063], ["Si", 0.7374, 0.7304, 0.4001], ["Si", 0.1235, 0.3853, 0.3666], ["Si", 0.3733, 0.1292, 0.3704], ["Si", 0.1167, 0.8857, 0.3758], ["Si", 0.374, 0.6381, 0.3661], ["Si", 0.6214, 0.3792, 0.3702], ["Si", 0.8725, 0.1357, 0.3679], ["Si", 0.6229, 0.8832, 0.3667], ["Si", 0.8795, 0.6219, 0.3624], ["Si", 0.0015, 0.254, 0.3269], ["Si", 0.2465, 0.9999, 0.3297], ["Si", 0.0058, 0.7583, 0.3282], ["Si", 0.2538, 0.5041, 0.3268], ["Si", 0.4988, 0.2515, 0.3285], ["Si", 0.753, 0.0037, 0.3273], ["Si", 0.5028, 0.7558, 0.3255], ["Si", 0.7485, 0.4958, 0.3264], ["Si", 0.125, 0.125, 0.286], ["Si", 0.375, 0.375, 0.286], ["Si", 0.125, 0.625, 0.286], ["Si", 0.375, 0.875, 0.286], ["Si", 0.625, 0.125, 0.286], ["Si", 0.875, 0.375, 0.286], ["Si", 0.625, 0.625, 0.286], ["Si", 0.875, 0.875, 0.286], ["Si", 0.0, 0.0, 0.2451], ["Si", 0.25, 0.25, 0.2451], ["Si", 0.0, 0.5, 0.2451], ["Si", 0.25, 0.75, 0.2451], ["Si", 0.5, 0.0, 0.2451], ["Si", 0.75, 0.25, 0.2451], ["Si", 0.5, 0.5, 0.2451], ["Si", 0.75, 0.75, 0.2451], ["Si", 0.125, 0.375, 0.2043], ["Si", 0.375, 0.125, 0.2043], ["Si", 0.125, 0.875, 0.2043], ["Si", 0.375, 0.625, 0.2043], ["Si", 0.625, 0.375, 0.2043], ["Si", 0.875, 0.125, 0.2043], ["Si", 0.625, 0.875, 0.2043], ["Si", 0.875, 0.625, 0.2043], ["Si", 0.0, 0.25, 0.1634], ["Si", 0.25, 0.0, 0.1634], ["Si", 0.0, 0.75, 0.1634], ["Si", 0.25, 0.5, 0.1634], ["Si", 0.5, 0.25, 0.1634], ["Si", 0.75, 0.0, 0.1634], ["Si", 0.5, 0.75, 0.1634], ["Si", 0.75, 0.5, 0.1634], ["Si", 0.125, 0.125, 0.1226], ["Si", 0.375, 0.375, 0.1226], ["Si", 0.125, 0.625, 0.1226], ["Si", 0.375, 0.875, 0.1226], ["Si", 0.625, 0.125, 0.1226], ["Si", 0.875, 0.375, 0.1226], ["Si", 0.625, 0.625, 0.1226], ["Si", 0.875, 0.875, 0.1226], ["Si", 0.0009, 0.9998, 0.0796], ["Si", 0.2494, 0.2481, 0.0808], ["Si", 0.0022, 0.4918, 0.0818], ["Si", 0.2471, 0.7495, 0.0831], ["Si", 0.5062, 0.9926, 0.0807], ["Si", 0.7569, 0.2416, 0.081], ["Si", 0.5008, 0.4997, 0.082], ["Si", 0.7539, 0.7467, 0.081], ["Si", 0.1191, 0.361, 0.0386], ["Si", 0.4001, 0.1428, 0.0448], ["Si", 0.1263, 0.8715, 0.0402], ["Si", 0.364, 0.6177, 0.0437], ["Si", 0.6334, 0.3754, 0.044], ["Si", 0.8723, 0.1114, 0.0351], ["Si", 0.631, 0.8673, 0.0383], ["Si", 0.8751, 0.6147, 0.0415], ["Si", 0.9809, 0.2521, 0.9942], ["Si", 0.2598, 0.9312, 0.9879], ["Si", 0.0186, 0.718, 0.0026], ["Si", 0.2219, 0.5116, 0.0022], ["Si", 0.5332, 0.243, 0.0004], ["Si", 0.7224, 0.0094, 0.992], ["Si", 0.4771, 0.7556, 0.0063], ["Si", 0.7752, 0.4699, 0.9994], ["O", 0.2071, 0.5276, 0.6002], ["N", 0.6206, 0.6244, 0.7557], ["Ge", 0.1169, 0.6032, 0.6358], ["O", 0.0636, 0.2745, 0.8794], ["O", 0.4807, 0.3219, 0.9642], ["Ge", 0.9394, 0.1878, 0.8994], ["Ge", 0.0565, 0.368, 0.78], ["Al", 0.4229, 0.1827, 0.8712], ["O", 0.8442, 0.98, 0.7821], ["O", 0.3103, 0.2449, 0.9083], ["O", 0.4829, 0.3166, 0.8461], ["Ge", 0.7011, 0.4031, 0.5787], ["Al", 0.5387, 0.4701, 0.852], ["Al", 0.9891, 0.0876, 0.6635], ["Al", 0.0163, 0.123, 0.5688], ["N", 0.9182, 0.0306, 0.4602], ["N", 0.582, 0.7465, 0.8985], ["Ge", 0.5883, 0.5985, 0.9282], ["O", 0.9037, 0.0805, 0.8627], ["N", 0.2269, 0.9543, 0.5085], ["Al", 0.4109, 0.961, 0.8019], ["O", 0.5168, 0.3875, 0.5827], ["Ge", 0.2028, 0.8169, 0.7624], ["O", 0.8363, 0.7615, 0.8882], ["O", 0.2533, 0.9052, 0.7226], ["O", 0.9255, 0.2435, 0.6839], ["Ge", 0.4481, 0.8216, 0.5703], ["Al", 0.2997, 0.1392, 0.672], ["N", 0.4713, 0.7533, 0.7149], ["O", 0.5414, 0.1327, 0.901], ["Al", 0.4856, 0.5445, 0.5953], ["O", 0.1939, 0.0228, 0.8949], ["O", 0.3456, 0.8312, 0.657], ["N", 0.0327, 0.5408, 0.4569], ["Ge", 0.006, 0.6453, 0.7792], ["N", 0.4777, 0.8754, 0.5193], ["Ge", 0.6092, 0.9573, 0.4993], ["Ge", 0.6361, 0.7274, 0.7136], ["Ge", 0.697, 0.705, 0.6186], ["O", 0.6892, 0.9443, 0.8549], ["O", 0.4919, 0.8199, 0.8109], ["Ge", 0.1931, 0.1405, 0.9309], ["N", 0.5534, 0.0477, 0.4549], ["Ge", 0.4731, 0.7323, 0.8568], ["O", 0.7117, 0.8687, 0.7116], ["O", 0.4934, 0.3088, 0.4967], ["Ge", 0.2215, 0.5445, 0.731], ["Ge", 0.058, 0.4334, 0.8723], ["Al", 0.4705, 0.6772, 0.7773], ["O", 0.2028, 0.4979, 0.877], ["Ge", 0.0149, 0.9872, 0.7683], ["O", 0.4547, 0.5141, 0.4495], ["Al", 0.5975, 0.1952, 0.478], ["N", 0.7377, 0.9805, 0.9391], ["Ge", 0.222, 0.8922, 0.6291], ["N", 0.7904, 0.2636, 0.9096], ["O", 0.9855, 0.1997, 0.6171], ["O", 0.6807, 0.5024, 0.8769], ["O", 0.1107, 0.6465, 0.8184], ["N", 0.3845, 0.8842, 0.4278], ["O", 0.9465, 0.0285, 0.7148], ["O", 0.8251, 0.789, 0.4328], ["Al", 0.2029, 0.6493, 0.8598], ["O", 0.1728, 0.0404, 0.6529], ["O", 0.5784, 0.8088, 0.6067], ["N", 0.0947, 0.772, 0.629], ["O", 0.5181, 0.6588, 0.972], ["O", 0.9055, 0.9689, 0.641], ["O", 0.6489, 0.569, 0.5915], ["O", 0.3144, 0.7649, 0.8755], ["Ge", 0.703, 0.4675, 0.6779], ["Al", 0.9406, 0.3416, 0.6404], ["O", 0.9917, 0.4223, 0.8237], ["Ge", 0.1073, 0.6648, 0.4777], ["O", 0.0071, 0.8053, 0.4889], ["N", 0.3167, 0.4404, 0.5279], ["O", 0.4827, 0.9862, 0.7538], ["Al", 0.4197, 0.3087, 0.5469], ["O", 0.9454, 0.2548, 0.7658], ["Al", 0.868, 0.8735, 0.473], ["N", 0.0335, 0.1785, 0.9488], ["O", 0.0944, 0.7391, 0.8911], ["O", 0.0114, 0.4871, 0.6472], ["O", 0.1174, 0.1487, 0.4244], ["O", 0.2229, 0.6172, 0.6815], ["O", 0.1711, 0.1537, 0.5646], ["Ge", 0.8339, 0.2624, 0.7276], ["N", 0.0699, 0.5076, 0.7482], ["O", 0.6326, 0.6359, 0.4181], ["N", 0.6407, 0.1442, 0.9821], ["N", 0.3407, 0.4298, 0.7228], ["O", 0.6865, 0.1577, 0.8069], ["O", 0.263, 0.4521, 0.9606], ["O", 0.882, 0.3673, 0.9853], ["Al", 0.3777, 0.6853, 0.6746], ["N", 0.2488, 0.7272, 0.4588], ["N", 0.0185, 0.9419, 0.5672], ["N", 0.6928, 0.6353, 0.6697], ["O", 0.4007, 0.881, 0.9931], ["Al", 0.4074, 0.9125, 0.7088], ["N", 0.774, 0.4185, 0.7255], ["O", 0.3413, 0.2806, 0.649], ["O", 0.5706, 0.3699, 0.6779], ["O", 0.7801, 0.3954, 0.635], ["Ge", 0.6743, 0.1417, 0.9274], ["O", 0.7431, 0.8733, 0.5053], ["Ge", 0.1072, 0.8573, 0.5296], ["O", 0.286, 0.3106, 0.4477], ["O", 0.6444, 0.4148, 0.8031], ["N", 0.7457, 0.253, 0.4598], ["Al", 0.5405, 0.1152, 0.7287], ["O", 0.2094, 0.3132, 0.7891], ["O", 0.6795, 0.1063, 0.5167], ["Ge", 0.8373, 0.1466, 0.4905], ["Ge", 0.3714, 0.4105, 0.4774], ["Al", 0.5751, 0.2648, 0.8052], ["Al", 0.2017, 0.8632, 0.9019], ["O", 0.4438, 0.0658, 0.6859], ["Al", 0.3747, 0.3874, 0.9321], ["Ge", 0.9564, 0.8553, 0.6088], ["O", 0.8432, 0.7401, 0.6017], ["Ge", 0.2842, 0.0517, 0.5497], ["Ge", 0.2603, 0.5854, 0.5521], ["N", 0.3239, 0.9304, 0.5877], ["N", 0.4537, 0.5943, 0.8275], ["Ge", 0.9533, 0.6831, 0.912], ["Ge", 0.7894, 0.4359, 0.91], ["O", 0.293, 0.6654, 0.7598], ["N", 0.3998, 0.6617, 0.5704], ["N", 0.0389, 0.7935, 0.7557], ["O", 0.2438, 0.1808, 0.7194], ["O", 0.9463, 0.748, 0.9604], ["Ge", 0.7122, 0.8622, 0.8982], ["O", 0.431, 0.5483, 0.6475], ["N", 0.8873, 0.3902, 0.4034], ["O", 0.2641, 0.891, 0.8035], ["N", 0.7193, 0.5168, 0.9527], ["O", 0.4694, 0.4979, 0.9061], ["Ge", 0.3151, 0.2842, 0.7504], ["O", 0.4102, 0.1512, 0.5493], ["O", 0.8542, 0.6012, 0.7889], ["O", 0.1211, 0.6161, 0.99], ["O", 0.4089, 0.0911, 0.83], ["Ge", 0.7289, 0.5132, 0.7711], ["Al", 0.7962, 0.9864, 0.7309], ["Ge", 0.4133, 0.4007, 0.6733], ["N", 0.1394, 0.6827, 0.5331], ["Al", 0.7811, 0.047, 0.8284], ["O", 0.9169, 0.1869, 0.5334], ["O", 0.2667, 0.0789, 0.9754], ["N", 0.9424, 0.5136, 0.9028], ["Al", 0.3425, 0.8605, 0.4815], ["O", 0.2036, 0.8492, 0.9528], ["O", 0.4771, 0.2405, 0.7589], ["O", 0.7125, 0.1359, 0.7232]]}, "definitions": "The barrier for holes is the channel's valence edge less the insulator's, and that for electrons is the insulator's conduction edge less the channel's. By our own rule, the glass's valence edge passes over one filled level for every 20 anions, which in oxides usually puts it 0.2 to 0.7 eV under the highest, and with nitrogen can put it further. Its conduction edge passes over up to as many empty levels that are spread over fewer than ten atoms.", "notes_on_the_results": {"why_null": "Most of this design's stacks have no gap, so charge can cross their interfaces and pin the line-up. The mean barriers are left null, as are those of each stack with no gap."}, "run_times": ["r²SCAN and HSE06 on the channel's crystal in our DFT code (8 atoms): 26 s on 16 vCPUs (Intel Xeon).", "melt, quench and vibrations of the glass with PET-MAD, 6 runs (123 atoms): 1,290 to 2,899 s each on 4 vCPUs (AMD EPYC, Intel Xeon).", "r²SCAN relaxation of the glass in our DFT code, 6 runs (123 atoms): 88 to 394 s each on 16 vCPUs (AMD EPYC, Intel Xeon).", "levels of the glass in our DFT code, once with HSE06 and twice with dielectric-dependent PBE0, 6 runs (123 atoms): 463 to 954 s each on 16 vCPUs (AMD EPYC, Intel Xeon).", "melt and quench of the insulator on the channel with PET-MAD, 10 runs (243 atoms): 631 to 1,514 s each on 16 vCPUs (AMD EPYC, Intel Xeon).", "r²SCAN relaxation of the stack in our DFT code, 10 runs (243 atoms): 106 to 282 s each on 16 vCPUs (AMD EPYC)."]}